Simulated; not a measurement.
{"subject": "Segregation of Al to the coincidence interface of Cu(111) with Ta-terminated rock-salt TaN(111)", "series": ["Guests at the coincidence interface of Cu(111) with Ta-terminated rock-salt TaN(111), in which the guest changes", "Al at the interfaces of Cu (fcc), in which the other material or the faces that meet changes"], "method": "Plane-wave PAW r²SCAN, at a cutoff of 510 eV, with no spin–orbit coupling, zero-point energy or entropy. The periodic cell has 154 sites and one guest for every 0.72 nm² of the interface, 9.1 Å from its images. Its size is fixed, and its second interface, whose atoms are held, is 14.6 Å away across the Cu. The learned potential PET-MAD proposed forms at the interface from 41 starts. r²SCAN relaxed 12 of those forms, mostly the likeliest to be lowest. The perfect crystal, in a cell of 108 sites, was searched likewise. The starts had the guest both on sites and in holes, and an atom that it replaces goes to the perfect crystal. A guest beside a vacancy wasn't tried, and a large one may lie lower there. Nor was it tried on the sites of the TaN or inside that, where it may lie lower. Relaxations ran to 0.015 eV/Å, looser than the program's default, on 6 k-points with a Gaussian smearing of 0.25 eV. Each energy is a single point on 33 k-points, at a smearing of 0.15 eV, with a search for lower electronic states, extrapolated to no smearing. In those the program solves a few k-points and interpolates to the rest, which isn't its default, and the search's trials take a coarser mesh. The other cells' meshes are about as dense. The other methods are such single points on r²SCAN's lowest structures, scaled to their own volume of Cu: PBEsol (480 eV, lengths × 0.9964) and RPBE (480 eV, lengths × 1.0269). Neighbours are an element's atoms up to 1.25 times as far as its nearest. A segregation energy is a form's energy less that of the guest's lowest form in the perfect crystal, so a negative one means that the interface binds it. Whether the guest would dissolve or precipitate isn't tested.", "known_errors": "In our tests on 6 cases at interfaces, twice the area moved the lowest segregation energy by 0.04 eV on average (8% of the mean size, and at most 0.11 eV), and the change in the work of separation by 0.07 eV on average (8% of the mean size, and at most 0.18 eV). Harder searches on other potentials found a form over 0.05 eV lower, in the bulk or at the interface, in none of 20 random cases, and on the faces in 4 of 20. None of those tests had a compound wire or SiO2. ", "lab_check": "Too few measurements could be compared to pass or fail our segregation energies at interfaces. Against the only one, a loosely measured enthalpy at Al's interface with Al₂O₃, r²SCAN bound the guest too weakly, by 57% of the measured size.", "clean_interface": {"method": "r²SCAN", "surface_cells_of_wire_and_partner": [13, 9], "angle_between_their_shortest_lattice_vectors_deg": 13.9, "wire_strain_percent": 0, "partner_principal_strains_percent": [-2.3, -2.3], "wire_thickness_A": 14.6, "partner_thickness_A": 10.1, "wire_atoms_in_a_full_layer": 13, "wire_atoms_added_at_the_interface": 0, "wires_outer_layers": [{"atoms": 13, "spacing_from_the_partners_first_layer_A": 2.23}], "pairs_across_the_interface": {"Cu-N": {"shortest_A": 3.46}, "Cu-Ta": {"shortest_A": 2.46, "within_3.62_A": {"pairs_per_nm2": 52.8, "mean_A": 2.85}}}, "work_of_separation_J_m2": 4.08, "work_of_parting_one_layer_within_the_wire_J_m2": 2.9, "partner": "Every layer of it has distorted, by 0.15 to 0.3 Å.", "found_by": "learned potentials' searches over translations and the number of the wire's atoms, with the lowest forms relaxed in r²SCAN. The orientation and termination were chosen, and the interface was kept sharp."}, "in_the_perfect_crystal": [{"form": "in place of Cu", "r²SCAN": {"site_without_the_guest": {"neighbours": "12 Cu at a mean 2.53 Å", "Voronoi_volume_A3": 11.4}, "guest_to_neighbours_A": {"Cu": [2.54, 2.54, 2.54, 2.54, 2.54, 2.54, 2.54, 2.54, 2.54, 2.54, 2.55, 2.55]}, "guest_Voronoi_volume_A3": 11.7, "largest_move_of_the_host_A": 0.02, "guest_Bader_charge_e": 1.75}}], "at_the_interface": [{"form": "in place of Cu, 1.0 Å from the plane (the roomiest site)", "such_places_per_nm2": 1.39, "r²SCAN": {"site_without_the_guest": {"neighbours": "9 Cu at a mean 2.58 Å and 3 Ta at a mean 2.81 Å", "Voronoi_volume_A3": 12.8}, "guest_to_neighbours_A": {"Cu": [2.42, 2.48, 2.52, 2.52, 2.52, 2.54, 2.59, 2.65, 3.01], "Ta": [2.81, 2.82, 3.0]}, "guest_Voronoi_volume_A3": 13.0, "largest_move_of_the_host_A": 0.06, "guest_Bader_charge_e": 1.46, "segregation_energy_eV": -0.19}}, {"form": "in place of Cu, 1.0 Å from the plane", "such_places_per_nm2": 1.39, "r²SCAN": {"site_without_the_guest": {"neighbours": "9 Cu at a mean 2.58 Å and 3 Ta at a mean 2.82 Å", "Voronoi_volume_A3": 12.7}, "guest_to_neighbours_A": {"Cu": [2.41, 2.47, 2.52, 2.52, 2.52, 2.54, 2.57, 2.64, 2.97], "Ta": [2.81, 2.83, 3.02]}, "guest_Voronoi_volume_A3": 12.9, "largest_move_of_the_host_A": 0.06, "guest_Bader_charge_e": 1.48, "segregation_energy_eV": -0.14}}, {"form": "in place of Cu, 1.2 Å from the plane", "such_places_per_nm2": 1.39, "r²SCAN": {"site_without_the_guest": {"neighbours": "9 Cu at a mean 2.56 Å and 3 Ta at a mean 2.90 Å", "Voronoi_volume_A3": 12.6}, "guest_to_neighbours_A": {"Cu": [2.42, 2.44, 2.47, 2.51, 2.52, 2.52, 2.53, 2.74, 3.01], "Ta": [2.7, 2.94, 3.13]}, "guest_Voronoi_volume_A3": 12.9, "largest_move_of_the_host_A": 0.09, "guest_Bader_charge_e": 1.57, "segregation_energy_eV": -0.14}}, {"form": "in place of Cu, 1.0 Å from the plane", "such_places_per_nm2": 1.39, "r²SCAN": {"site_without_the_guest": {"neighbours": "9 Cu at a mean 2.58 Å and 3 Ta at a mean 2.81 Å", "Voronoi_volume_A3": 12.7}, "guest_to_neighbours_A": {"Cu": [2.41, 2.46, 2.51, 2.52, 2.53, 2.54, 2.57, 2.66, 2.98], "Ta": [2.81, 2.84, 3.01]}, "guest_Voronoi_volume_A3": 12.9, "largest_move_of_the_host_A": 0.07, "guest_Bader_charge_e": 1.47, "segregation_energy_eV": -0.13}}, {"form": "in place of Cu, 3.1 Å from the plane", "such_places_per_nm2": 1.39, "r²SCAN": {"site_without_the_guest": {"neighbours": "12 Cu at a mean 2.55 Å", "Voronoi_volume_A3": 11.7}, "guest_to_neighbours_A": {"Cu": [2.55, 2.56, 2.56, 2.56, 2.56, 2.56, 2.57, 2.57, 2.57, 2.58, 2.58, 2.58]}, "guest_Voronoi_volume_A3": 12.0, "largest_move_of_the_host_A": 0.04, "guest_Bader_charge_e": 1.68, "segregation_energy_eV": -0.13}}, {"form": "in place of Cu, 1.1 Å from the plane", "such_places_per_nm2": 1.39, "r²SCAN": {"site_without_the_guest": {"neighbours": "9 Cu at a mean 2.57 Å and 3 Ta at a mean 2.89 Å", "Voronoi_volume_A3": 12.7}, "guest_to_neighbours_A": {"Cu": [2.43, 2.45, 2.48, 2.52, 2.52, 2.53, 2.53, 2.73, 3.0], "Ta": [2.7, 2.93, 3.13]}, "guest_Voronoi_volume_A3": 12.9, "largest_move_of_the_host_A": 0.1, "guest_Bader_charge_e": 1.57, "segregation_energy_eV": -0.13}}, {"form": "in place of Cu, 1.6 Å from the plane (the tightest site)", "such_places_per_nm2": 1.39, "r²SCAN": {"site_without_the_guest": {"neighbours": "9 Cu at a mean 2.43 Å and 1 Ta at a mean 2.46 Å", "Voronoi_volume_A3": 11.0}, "guest_to_neighbours_A": {"Cu": [2.34, 2.34, 2.34, 2.49, 2.49, 2.49, 2.5, 2.5, 2.53], "Ta": [2.57]}, "guest_Voronoi_volume_A3": 11.3, "largest_move_of_the_host_A": 0.06, "guest_Bader_charge_e": 1.71, "segregation_energy_eV": 0.17}}], "lowest_form": {"segregation_energy_eV": {"r²SCAN": -0.19, "PBEsol": -0.12, "RPBE": -0.16}, "agreement": "The methods agree on the sign. In r²SCAN, PBEsol and RPBE the interface binds the guest. They span 0.07 eV, or 37% of the largest."}, "cohesion": {"method": "The cell is parted between its two materials by 13 Å of vacuum, with a dipole correction, and relaxed. The change in the work of separation is the guest's energy on the faces less that in its lowest form at the interface (Rice and Wang's measure), so a positive one strengthens it and a negative one embrittles it. This is ideal brittle parting, with no plasticity, and it matters only as far as the guest gathers there. r²SCAN relaxed 7 of the potential's forms on the faces. The two materials stay joined at the cell's second interface.", "lab_check": "This sort missed its lab check, of the sign of a guest's effect on adhesion. With the guest in the lowest form that counted on either face, r²SCAN (in some cases r²SCAN+rVV10) had the right sign in 12 of 13 cases where it lowers a measured adhesion, and in 6 of 11 where it raises one (3 of 11 before we found values on oxides' faces unsound, and stopped counting them). With the guest kept on the wire's face those were 9 of 13 and 9 of 11. Most of the measurements are loose, and a bare face can be far more reactive than a real one.", "doubts": ["Some of these results are doubtful; see the notes after them."], "with_the_guest_on_the_face_of_the_wire": {"form": "in place of Cu, in the outermost plane of the face of Cu", "r²SCAN": {"site_without_the_guest": {"neighbours": "9 Cu at a mean 2.52 Å"}, "guest_to_neighbours_A": {"Cu": [2.53, 2.53, 2.53, 2.53, 2.54, 2.54, 2.63, 2.63, 2.63]}, "largest_move_of_the_host_A": 0.08, "guest_Bader_charge_e": 1.38, "change_in_work_function_eV": 0.01, "segregation_energy_eV": -0.17}, "change_in_work_of_separation_eV_per_guest": {"r²SCAN": 0.02, "PBEsol": -0.06, "RPBE": 0.11}}, "with_the_guest_on_the_face_of_the_other_material": {"form": "added, 2.0 Å beyond the outermost plane of the face of TaN", "r²SCAN": {"guest_to_neighbours_A": {"Ta": [2.68, 2.71, 2.74]}, "largest_move_of_the_host_A": 0.06, "guest_Bader_charge_e": -0.1, "change_in_work_function_eV": -0.37}}, "notes_on_the_results": {"doubts": ["The clean Cu parts more easily within itself, so this isn't where the joint would break, and its own atoms may also gain by staying on the other face."]}}, "structure": {"about": "The lowest form at the interface, relaxed in r²SCAN, in Å, from the guest outwards. The interface is normal to z.", "cell": [[8.849, 2.19, 0.0], [-6.321, 6.569, 0.0], [-0.134, -0.083, 24.787]], "atoms": "Al 0.00 0.00 0.00; Cu 1.47 1.92 0.04; Cu 1.49 -1.98 -0.02; Cu -1.58 1.96 -0.07; Cu -2.50 -0.30 0.09; Cu -1.18 0.56 -2.16; Cu -1.00 -2.34 0.08; Cu 1.42 0.55 -2.10; Cu 0.09 -1.59 -2.12; Ta -1.17 -0.90 2.40; Ta 1.77 -0.12 2.19; Ta -0.26 2.07 2.15; Cu 3.00 -0.08 -0.04; Cu 0.09 2.68 -2.13; Cu -2.38 -1.61 -2.12; N 0.65 -1.36 3.48; Cu 2.62 -1.56 -2.29; N -1.53 0.96 3.42; Cu -0.02 3.89 -0.02; Ta 0.92 -3.14 2.22; N 1.36 1.56 3.49; Ta -3.31 1.25 2.24; Cu -3.66 0.62 -2.05; Cu 2.65 2.77 -2.05; Cu -2.47 2.74 -2.30; Cu 0.12 1.29 -4.21; Ta 2.64 2.79 2.25; Cu -1.15 -0.88 -4.24; Cu 1.30 -3.73 -2.12; Cu -1.20 -3.81 -2.05; Cu 1.35 -0.86 -4.25; Cu 3.89 -2.34 -0.47; Cu 4.00 0.61 -2.13; Cu -3.95 2.31 -0.01; Ta 0.08 0.33 4.84; Cu -4.87 -0.02 0.05; N 3.47 -0.68 3.44; N -2.60 -2.23 3.59; Ta 3.91 -2.30 2.01; Cu -2.41 1.29 -4.26; Cu 2.65 1.32 -4.16; N -0.79 3.74 3.44; Cu 0.09 -3.06 -4.20; Ta 4.72 0.61 2.20; Ta -0.75 -2.52 4.67; Cu 5.43 -0.43 -0.07; Ta -2.78 -0.37 4.68; Cu 1.38 3.50 -4.14; Cu -1.14 3.48 -4.26; Cu -3.65 -0.86 -4.19; Ta 2.26 -1.92 4.85; Cu -2.39 -3.05 -4.24; Ta 2.91 0.91 4.89; N -3.62 3.07 3.35; Ta -2.06 2.54 4.84; Ta 0.78 3.11 4.89; Cu 3.92 -0.85 -4.26; N -4.61 0.04 3.63; Cu 2.61 -3.06 -4.27; Cu 5.22 -1.63 -2.28; Cu 0.11 -0.14 -6.33; N -1.25 -0.97 6.18; N 1.63 -0.32 6.29; Cu -4.94 1.31 -4.14; N -0.49 1.89 6.30; Cu -6.37 2.05 0.05; Cu 1.39 2.05 -6.24; Cu -1.14 2.03 -6.30; Cu -2.41 -0.15 -6.32; Cu 2.64 -0.13 -6.27; Cu -1.14 -2.33 -6.32; Cu 1.36 -2.33 -6.30; N 0.77 -3.05 6.13; N 2.65 2.78 5.87; N -3.27 1.12 6.16; Ta 4.98 -1.29 4.89; Ta -4.84 1.89 4.85; Ta 6.88 -1.58 2.22; Cu -3.69 2.03 -6.27; N 4.75 0.61 5.95; Ta 1.39 1.57 7.36; Ta 0.39 -1.52 7.58; Cu 3.91 -2.33 -6.28; N 3.75 -2.50 6.38; Ta -1.74 0.69 7.59; N -6.69 2.22 3.63; Cu -4.94 -0.14 -6.23; Cu 5.19 -0.13 -6.28; Ta -2.64 -2.30 7.39; Ta 3.50 -0.64 7.40; Ta -0.73 3.76 7.41; Cu 1.38 0.61 -8.36; Cu -1.15 0.58 -8.41; Cu 0.12 -1.60 -8.42; N 0.08 0.31 8.66; Cu 0.15 2.77 -8.32; Ta -4.74 -0.04 7.40; Ta -3.91 2.81 7.39; Cu 2.64 -1.58 -8.31; Cu -2.40 -1.61 -8.40; Cu -6.20 2.04 -6.23; Cu -2.42 2.76 -8.30; Cu -3.69 0.57 -8.35; Cu 2.65 2.78 -8.31; N 2.18 -1.96 8.69; N -0.92 -2.79 8.72; Cu 3.91 0.62 -8.31; N 6.88 -1.60 5.95; Cu -1.11 -3.80 -8.35; N -3.05 -0.58 8.73; N -2.09 2.50 8.70; Cu 6.46 -2.34 -6.26; N 2.91 0.88 8.80; N 0.78 3.14 8.80; Cu 5.21 -1.60 -8.30; Ta -1.26 -0.99 9.94; Cu -4.96 2.76 -8.32; Ta 1.61 -0.33 10.07; Ta -6.76 2.09 7.39; N 4.98 -1.28 8.86; Ta -0.44 1.87 10.06; N -5.07 1.65 8.82; Ta 0.81 -3.18 10.02; Cu 1.41 -0.77 -10.43; Cu 0.08 1.35 -10.49; Ta 2.50 2.63 9.97; Cu -1.14 -0.88 -10.51; Ta -3.31 1.18 10.04; Cu -2.50 1.28 -10.42; Cu 2.68 1.35 -10.42; Cu -1.14 3.46 -10.27; Cu 0.17 -3.05 -10.50; Cu 3.96 -0.83 -10.27; Cu 2.61 -3.04 -10.29; Cu 1.41 3.47 -10.42; Ta 4.62 0.48 10.08; Cu -2.32 -3.14 -10.40; Ta 3.73 -2.51 10.19; Cu -3.67 -0.92 -10.49; Cu -4.97 1.32 -10.43; Cu -0.09 -0.10 12.18; Ta 6.72 -1.69 10.08; Cu 1.35 1.81 12.21; Cu -2.60 -0.38 12.16; Cu -1.11 -2.42 12.16; Cu 1.39 -2.06 12.27; Cu -1.67 1.89 12.29; Cu 2.91 -0.11 12.30; Cu -0.11 3.74 12.32; Cu 3.93 -2.31 -12.13; Cu -4.08 2.24 12.28; Cu -4.97 -0.08 12.19; Cu 5.32 -0.52 12.31; Cu -6.49 1.95 12.18"}, "run_times": ["relaxations with the learned potential PET-MAD, which propose the guest's sites, 3 runs (108 to 154 atoms): 103 to 331 s each on 16 vCPUs (AMD EPYC, Intel Xeon).", "r²SCAN relaxation, 4 runs (108 to 109 atoms): 87 to 184 s each on 8 vCPUs (AMD EPYC).", "r²SCAN single point, with a search for lower electronic states, in the DFT code, 4 runs (108 to 154 atoms): 36 to 99 s each on one H200.", "PBEsol stresses of the perfect crystal, for its lattice, in the DFT code (1 atoms): 4 s on 16 vCPUs (AMD EPYC).", "PBEsol single point, with a search for lower electronic states, in the DFT code, 3 runs (108 to 154 atoms): 22 to 44 s each on one H200.", "RPBE stresses of the perfect crystal, for its lattice, in the DFT code (1 atoms): 5 s on 16 vCPUs (AMD EPYC).", "RPBE single point, with a search for lower electronic states, in the DFT code, 2 runs (108 to 154 atoms): 28 to 50 s each on one H200.", "RPBE single point, with a search for lower electronic states, in the DFT code, 4 runs (108 to 155 atoms): 30 to 63 s each on one H100.", "r²SCAN relaxation, in which at least one calculation stopped for want of memory: 222 s on 8 vCPUs (AMD EPYC).", "r²SCAN relaxation, 15 runs (154 to 155 atoms): 307 to 1,239 s each on 16 vCPUs (AMD EPYC, Intel Xeon).", "r²SCAN single point, with a search for lower electronic states, in the DFT code, 9 runs (154 to 155 atoms): 62 to 144 s each on one H100.", "PBEsol single point, with a search for lower electronic states, in the DFT code, 3 runs (154 to 155 atoms): 33 to 46 s each on one H100.", "PBEsol single point, with a search for lower electronic states, in the DFT code (154 atoms): 705 s on 16 vCPUs (AMD EPYC).", "RPBE single point, with a search for lower electronic states, in the DFT code (154 atoms): 667 s on 16 vCPUs (AMD EPYC).", "r²SCAN relaxation (154 atoms): 34 s on one H200.", "r²SCAN relaxation, 7 runs (154 to 155 atoms): 22 to 46 s each on one H100."]}